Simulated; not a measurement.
{"formula": "YCu2", "space_group": "Imma", "property": "the elastic constants, and the bulk, shear and Young's moduli", "method": {"name": "small strains, starting from the crystal as relaxed in RPBE", "program": "our DFT code", "run_in": "RPBE", "as_run": ["Our DFT code strained the relaxed crystal, in RPBE."], "in_general": "The cell is strained slightly along each independent direction, its atoms are relaxed, and the elastic constants are read from the stresses, in the ground state's own method and magnetic order. The moduli are Hill's means for a dense polycrystal at 0 K. They say how a perfect crystal gives at first, and nothing of when it yields or breaks. Our DFT code, VASP or ABINIT gives the forces and stresses, and our own scripts fit the constants to them. Outside our DFT code they also relax the atoms, and they correct VASP's stress for its cutoff."}, "notes": ["Our DFT code strained the relaxed crystal, in RPBE."], "structure": {"cell": {"a": 4.327, "b": 6.963, "c": 7.464}, "sites": [["Y", "4e", 0, 0.25, 0.041], ["Cu", "8h", 0, 0.0475, 0.6649]], "relaxed_in": "RPBE", "starting_structure": "a measured one from the Crystallography Open Database"}, "values": {"bulk_modulus_in_GPa": 72, "shear_modulus_in_GPa": 20, "Young's_modulus_in_GPa": 55}, "notes_on_the_results": {"notes": ["Elastic constants in GPa (atoms relaxed under strains of about 2%, x along a and y in the plane of a and b): C₁₁ = 116, C₁₂ = 50.6, C₁₃ = 77.6, C₂₂ = 92.5, C₂₃ = 45.7, C₃₃ = 109, C₄₄ = 14.7, C₅₅ = 26.0, C₆₆ = 15.5.", "A polycrystal, by Hill's mean: bulk modulus 72.3 GPa, shear modulus 19.9 GPa, Young's modulus 54.6 GPa, Poisson's ratio 0.37."]}, "run_times": {"this_calculation": ["Our DFT code, RPBE relaxation in a fixed cell for the elastic constants, 6 runs (6 atoms, 16×16×16 k-mesh): from 49 s (3 steps) to 3.0 min (5 steps) on 16 vCPUs, summing to 8.1 min."]}}